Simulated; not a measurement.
{"material": "amorphous SiO₂/largely crystalline HfO₂ with an oxide layer of Ag, at 10.9×10¹⁴ cations/cm²", "family": "thinner and thicker dipole layers between amorphous silica and largely crystalline hafnia", "design": {"dopant": "Ag", "codopant": null, "share": 50, "cations": 12}, "added_cations_1e14_per_cm2": {"Ag": 10.88}, "method": "Learned potentials made this structure. NEP89 quenched the two films, and PET-MAD relaxed them, and then, with every mass set to 25 u, melted the middle of the stack at 5000 K, held it at 3200 K for 4.5 ps, cooled it to 1400 K in 9 ps and then to 100 K, and relaxed it. r²SCAN at 500 eV (PAW, Γ point, dipole correction) then relaxed it for up to 12 steps, towards 0.12 eV/Å. Atoms tagged 0 stayed where the potentials put them, and those tagged 2 moved as one body. The undoped stacks' and crystalline oxides' values were calculated beforehand in the DFT code, with the same PAW files. A threshold shift is the vacuum step of a blank, which is the same stack with a layer of HfO₂, less this stack's. The blank's layer has as many cations as this one. What HSE06 adds to the blank is taken from a blank with eight. No cell was tested for whether bonds still join the silica to the hafnia.", "check_against_measurements": "At this dose the method failed its check. With La, Al and Y, mean shifts from the blank were 0.37 V off, where predicting no shift gives 0.29, though the three came out in the measured order. From the stack with no layer, which wasn't the check's zero, they were 0.20 V off. The measured values were interpolated or scaled from other doses, and the other elements and quantities are unchecked at this one. No measured shift was compared for Ag.", "limits": "There is no silicon channel, gate metal or fixed charge, and the layer was put at the interface by hand. The potentials have no explicit long-range electrostatics. PET-MAD's energies favour large dipoles more than r²SCAN's do, so it probably exaggerates differences between layers. The slab's free faces can set its gap. The melt's height is fixed by an assumed volume for each oxide, which the added thickness mostly repeats.", "note": "This is one small glass. Its step scatters from glass to glass by 0.6 to 1.2 V, depending on the layer, so only the mean of many is a prediction. A state's shares are as the DFT code divides it among the atoms, and another division would give other shares.", "zero_of_the_shifts": "The blank only adds HfO₂ to HfO₂, which should shift nothing, yet its vacuum step lies 0.41 ± 0.05 V from that of the stack with no layer, for an unknown cause. So the zero of these shifts is unsure by about that much, and those from the blank were mostly more negative than the measured ones.", "threshold_shift_of_all_cells_V": {"mean": -1.134, "standard_error": 0.082, "cells": 111, "mean_from_the_stack_with_no_layer": -0.73}, "r2SCAN": {"vacuum_step_hafnia_less_silica_eV": 0.097, "slab_gap_eV": 1.909, "highest_filled_state_shares": {"O": 0.42, "Si": 0.0, "Hf": 0.01, "Ag": 0.56}, "lowest_empty_state_shares": {"O": 0.41, "Si": 0.03, "Hf": 0.03, "Ag": 0.53}, "threshold_shift_V": -2.184, "largest_force_left_eV_per_angstrom": 0.093, "dopants": {"Ag": {"effective_coordination_number": 2.5, "oxygen_bond_angstrom": 2.206, "share_of_its_oxygens_on_Si": 0.48, "share_of_its_oxygens_on_Hf": 0.48}}, "Si_O_Si_bridges": 45, "oxygens_on_one_Si": 6, "O_O_bonds": 0}, "structure_from_the_learned_potentials": {"cell_angstrom": [10.5, 10.5, 29.0], "elements": "O O Si O Si O O O O O Si Si O O O O O O O Si O O Si O O O O O Si O O O O Si O Si O Si O O Si O O O Si O O O Si O Si Si Si Si Si O O O O O O O O O Si Si Si Si O Si O Si O O O Hf O O O O O O O Hf Hf O O O O O Hf Hf O O O O O O Hf Hf O O Hf O Hf O O Hf Hf O Hf Hf O O Hf O Hf O O Hf O O O O O O Hf O Hf O O Hf O O O Hf O Hf Hf O O Hf Hf O Ag Ag Ag O Ag Ag O Ag Ag Ag O Ag Ag O O Ag Ag O", "tags": "111011001000011111000100110010101011101010011011010000000011000001111111212212121112222111212211112111111221122112221222212122221122111211222112111111111111111111", "positions_angstrom": [[0.827, 6.002, 11.77], [10.148, 4.359, 9.211], [1.3, 0.697, 9.176], [2.556, 7.418, 8.524], [3.167, 3.564, 13.282], [6.529, 2.962, 12.428], [2.048, 0.667, 7.698], [3.734, 3.728, 5.764], [1.384, 9.648, 9.614], [0.396, 8.59, 7.48], [4.088, 7.032, 8.174], [5.14, 9.681, 6.645], [4.251, 5.845, 7.087], [1.553, 0.59, 12.738], [3.88, 10.218, 11.434], [9.385, 3.778, 11.699], [9.975, 8.209, 12.307], [0.228, 7.407, 9.771], [7.866, 5.01, 7.375], [4.957, 4.532, 6.448], [5.914, 10.472, 7.847], [8.357, 10.374, 8.883], [1.022, 4.642, 8.338], [4.654, 8.32, 7.384], [8.101, 1.65, 10.702], [6.2, 9.244, 10.015], [7.579, 8.41, 7.676], [7.849, 2.363, 8.114], [6.031, 4.452, 12.868], [9.134, 9.117, 5.603], [4.543, 4.337, 13.527], [1.551, 3.405, 7.426], [7.509, 4.266, 9.723], [1.189, 8.236, 8.828], [6.351, 0.258, 12.146], [10.164, 7.032, 11.252], [5.261, 8.096, 11.948], [7.139, 3.821, 8.194], [3.34, 6.397, 11.44], [9.204, 5.132, 5.232], [2.14, 5.368, 11.11], [6.347, 9.361, 5.57], [3.873, 10.435, 5.972], [2.112, 5.0, 9.502], [5.42, 9.639, 11.399], [7.524, 7.031, 5.489], [5.859, 5.53, 11.662], [2.417, 4.005, 11.924], [2.306, 0.413, 6.114], [2.241, 1.454, 10.308], [7.704, 5.474, 5.826], [7.001, 9.549, 8.67], [0.225, 5.644, 5.62], [2.143, 3.384, 5.884], [7.676, 8.526, 6.05], [5.615, 3.677, 7.665], [6.231, 4.824, 5.42], [2.024, 1.841, 5.38], [4.967, 6.766, 9.504], [10.331, 1.414, 9.141], [0.423, 7.21, 5.164], [0.58, 5.734, 7.213], [1.295, 9.807, 5.448], [1.266, 4.502, 5.055], [0.193, 8.676, 5.888], [4.899, 6.712, 11.14], [8.983, 4.604, 10.396], [8.667, 1.412, 9.198], [8.847, 6.167, 10.871], [6.567, 1.738, 11.333], [5.431, 1.88, 10.278], [2.83, 0.911, 11.773], [9.242, 6.69, 22.11], [3.894, 1.619, 15.936], [7.492, 9.443, 23.884], [5.745, 8.154, 23.504], [4.02, 10.409, 20.386], [2.247, 4.17, 21.921], [5.848, 7.772, 18.871], [3.996, 1.76, 23.943], [2.307, 3.23, 17.708], [2.664, 9.647, 14.889], [4.207, 5.407, 20.162], [9.249, 2.911, 23.508], [0.494, 0.326, 22.41], [5.75, 4.162, 21.924], [0.498, 1.76, 23.937], [2.214, 5.66, 18.546], [8.05, 2.146, 15.414], [3.881, 2.804, 19.858], [9.243, 8.155, 23.503], [0.668, 1.467, 18.015], [3.99, 9.444, 23.878], [7.494, 7.002, 23.931], [5.498, 0.457, 18.235], [0.702, 8.199, 19.607], [0.406, 2.903, 19.463], [7.559, 10.178, 20.208], [7.494, 5.571, 22.404], [9.068, 3.973, 19.852], [9.636, 0.218, 18.128], [0.376, 5.364, 20.262], [5.732, 9.573, 19.672], [7.531, 2.711, 19.682], [2.221, 9.581, 19.81], [3.991, 7.004, 23.93], [3.994, 4.199, 23.876], [2.19, 4.035, 19.751], [2.308, 1.033, 14.842], [0.49, 9.445, 23.875], [3.993, 5.573, 22.404], [9.438, 9.436, 19.669], [7.402, 5.205, 20.285], [7.498, 1.758, 23.945], [3.995, 0.326, 22.416], [0.496, 4.201, 23.872], [4.205, 6.663, 18.534], [5.748, 9.413, 21.926], [2.245, 6.692, 22.106], [5.749, 2.908, 23.511], [2.247, 1.44, 22.122], [3.267, 8.318, 18.723], [5.744, 6.686, 22.114], [2.394, 0.571, 18.349], [2.242, 9.416, 21.92], [9.246, 4.165, 21.921], [2.247, 2.912, 23.506], [5.747, 1.437, 22.129], [4.111, 1.878, 17.971], [6.852, 9.03, 15.106], [9.245, 1.441, 22.124], [7.496, 0.323, 22.417], [0.515, 0.198, 20.289], [9.306, 4.977, 18.152], [3.996, 5.906, 16.655], [2.243, 8.156, 23.5], [9.054, 7.849, 18.46], [5.882, 3.829, 19.865], [0.493, 5.575, 22.399], [7.499, 4.199, 23.879], [9.238, 9.416, 21.924], [2.313, 4.887, 16.48], [0.139, 6.51, 18.453], [0.495, 7.005, 23.926], [5.975, 1.752, 15.302], [4.184, 1.817, 8.532], [7.801, 8.426, 16.879], [6.983, 4.983, 14.051], [8.419, 8.885, 13.618], [4.756, 9.294, 15.045], [0.836, 1.433, 16.038], [6.753, 6.974, 14.667], [0.072, 2.053, 12.082], [7.606, 0.853, 17.356], [2.315, 3.692, 14.648], [8.789, 3.238, 13.752], [8.673, 3.611, 16.697], [5.36, 3.557, 17.924], [3.52, 1.97, 12.908], [6.062, 4.508, 16.082], [1.142, 8.698, 13.645], [0.794, 6.098, 16.553]]}, "structure_after_r2SCAN": {"cell_angstrom": [10.5, 10.5, 29.0], "elements": "O O Si O Si O O O O O Si Si O O O O O O O Si O O Si O O O O O Si O O O O Si O Si O Si O O Si O O O Si O O O Si O Si Si Si Si Si O O O O O O O O O Si Si Si Si O Si O Si O O O Hf O O O O O O O Hf Hf O O O O O Hf Hf O O O O O O Hf Hf O O Hf O Hf O O Hf Hf O Hf Hf O O Hf O Hf O O Hf O O O O O O Hf O Hf O O Hf O O O Hf O Hf Hf O O Hf Hf O Ag Ag Ag O Ag Ag O Ag Ag Ag O Ag Ag O O Ag Ag O", "tags": "111011001000011111000100110010101011101010011011010000000011000001111111212212121112222111212211112111111221122112221222212122221122111211222112111111111111111111", "positions_angstrom": [[0.821, 5.932, 11.747], [10.14, 4.341, 9.171], [1.266, 0.682, 9.137], [2.556, 7.418, 8.524], [3.257, 3.213, 13.07], [6.482, 2.836, 12.297], [2.048, 0.667, 7.698], [3.734, 3.728, 5.764], [1.333, 9.646, 9.616], [0.396, 8.59, 7.48], [4.088, 7.032, 8.174], [5.14, 9.681, 6.645], [4.251, 5.845, 7.087], [1.726, 0.442, 12.589], [3.898, 10.004, 11.135], [9.421, 3.692, 11.631], [9.986, 8.184, 12.219], [0.247, 7.353, 9.739], [7.866, 5.01, 7.375], [4.957, 4.532, 6.448], [5.914, 10.472, 7.847], [8.362, 10.374, 8.826], [1.022, 4.642, 8.338], [4.654, 8.32, 7.384], [8.128, 1.551, 10.704], [6.282, 9.095, 9.996], [7.579, 8.41, 7.676], [7.849, 2.363, 8.114], [6.004, 4.295, 12.809], [9.134, 9.117, 5.603], [4.501, 4.149, 13.425], [1.551, 3.405, 7.426], [7.503, 4.245, 9.72], [1.189, 8.236, 8.828], [6.295, 0.149, 12.085], [10.172, 6.973, 11.212], [5.28, 7.977, 11.928], [7.139, 3.821, 8.194], [3.353, 6.258, 11.467], [9.204, 5.132, 5.232], [2.132, 5.262, 11.124], [6.347, 9.361, 5.57], [3.873, 10.435, 5.972], [2.119, 4.961, 9.499], [5.437, 9.489, 11.325], [7.524, 7.031, 5.489], [5.862, 5.414, 11.636], [2.348, 3.863, 11.902], [2.306, 0.413, 6.114], [2.276, 1.423, 10.191], [7.704, 5.474, 5.826], [7.001, 9.549, 8.67], [0.225, 5.644, 5.62], [2.143, 3.384, 5.884], [7.676, 8.526, 6.05], [5.615, 3.677, 7.665], [6.231, 4.824, 5.42], [2.024, 1.841, 5.38], [4.944, 6.707, 9.502], [10.323, 1.419, 9.094], [0.423, 7.21, 5.164], [0.58, 5.734, 7.213], [1.295, 9.807, 5.448], [1.266, 4.502, 5.055], [0.193, 8.676, 5.888], [4.896, 6.596, 11.138], [8.993, 4.558, 10.378], [8.664, 1.399, 9.184], [8.852, 6.118, 10.845], [6.563, 1.6, 11.248], [5.558, 1.691, 10.064], [2.937, 0.74, 11.548], [9.622, 5.588, 21.788], [4.176, 0.916, 15.599], [7.872, 8.341, 23.562], [6.125, 7.052, 23.182], [4.387, 9.344, 20.067], [2.626, 3.068, 21.598], [6.21, 6.776, 18.598], [4.376, 0.658, 23.62], [2.683, 2.295, 17.46], [2.844, 9.143, 14.573], [4.555, 4.34, 19.864], [9.628, 1.81, 23.186], [0.874, -0.776, 22.087], [6.13, 3.06, 21.601], [0.878, 0.658, 23.615], [2.574, 4.698, 18.297], [8.385, 1.204, 14.911], [4.271, 1.75, 19.54], [9.623, 7.053, 23.18], [0.969, 0.402, 17.862], [4.369, 8.342, 23.556], [7.873, 5.901, 23.608], [5.827, -0.524, 17.905], [1.062, 7.171, 19.305], [0.79, 1.842, 19.256], [7.931, 9.164, 19.908], [7.874, 4.469, 22.082], [9.453, 2.902, 19.528], [9.949, -0.855, 17.828], [0.734, 4.314, 19.955], [6.113, 8.589, 19.343], [7.923, 1.63, 19.33], [2.607, 8.542, 19.469], [4.371, 5.903, 23.608], [4.374, 3.098, 23.554], [2.595, 3.026, 19.45], [2.44, 0.53, 14.647], [0.87, 8.344, 23.552], [4.372, 4.471, 22.082], [9.79, 8.369, 19.374], [7.787, 4.122, 19.951], [7.878, 0.656, 23.623], [4.375, -0.776, 22.094], [0.876, 3.099, 23.549], [4.583, 5.66, 18.269], [6.128, 8.311, 21.603], [2.625, 5.591, 21.784], [6.128, 1.806, 23.188], [2.627, 0.338, 21.8], [3.601, 7.292, 18.346], [6.124, 5.585, 21.792], [2.756, -0.442, 18.015], [2.622, 8.314, 21.598], [9.626, 3.063, 21.598], [2.627, 1.81, 23.184], [6.127, 0.335, 21.806], [4.445, 0.902, 17.639], [7.026, 8.676, 15.215], [9.625, 0.339, 21.802], [7.876, -0.778, 22.095], [0.89, -0.848, 19.94], [9.751, 3.87, 17.818], [4.369, 4.962, 16.398], [2.623, 7.055, 23.177], [9.364, 6.771, 18.218], [6.281, 2.741, 19.544], [0.873, 4.473, 22.076], [7.879, 3.097, 23.556], [9.618, 8.314, 21.601], [2.655, 4.01, 16.28], [0.481, 5.501, 18.184], [0.874, 5.903, 23.604], [6.268, 0.942, 14.932], [4.142, 1.868, 8.487], [8.094, 7.618, 16.759], [7.004, 4.724, 13.979], [8.587, 8.802, 13.726], [4.897, 8.726, 14.953], [0.996, 0.694, 15.899], [6.887, 6.718, 14.503], [0.201, 1.977, 12.018], [7.956, 0.035, 17.022], [2.455, 2.909, 14.437], [8.754, 2.865, 13.592], [9.091, 2.552, 16.328], [5.746, 2.564, 17.608], [3.806, 1.797, 12.451], [6.499, 3.664, 15.881], [1.188, 8.369, 13.528], [1.159, 5.239, 16.295]]}, "run_times": ["melt and quench of 2 cells with the learned potential PET-MAD, 64 runs (162 atoms): 2,714 to 6,648 s each on 4 vCPUs (AMD EPYC, Intel Xeon).", "r²SCAN relaxation, 126 runs (162 atoms): 126 to 1,139 s each on 16 vCPUs (AMD EPYC, Intel Xeon).", "HSE06 single point, 3 runs (162 atoms): 479 to 527 s each on 16 vCPUs (AMD EPYC)."]}